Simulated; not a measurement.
{"formula": "CoRh2Te4", "space_group": "C2/m", "property": "Bader charges", "method": {"name": "r²SCAN, with Bader's analysis of the density", "program": "our DFT code", "known_error": "In our tests on over 100 crystals, our DFT code's and VASP's mean charges of an element differed by 0.01 e in the median, and by about 0.3 e at most, in perchlorates, where our DFT code's match a calculation with all the electrons."}, "notes": ["Sites are numbered by element in the order of the structure's list, and are given only where an element's atoms differ by 0.05 e or more.", "A Bader charge is not an oxidation state: in a salt it's usually smaller, and in an alloy it also counts how the atoms share the space.", "Our own script averages the atoms' charges, and gives any maximum of the density on a bond between two like atoms of a non-metal or metalloid to those atoms.", "Electrons between the atoms, as in an electride, count as an atom's unless the density has a maximum there.", "The values leave out spin–orbit coupling.", "The remaining notes are on the crystal's structure and ground state.", "r²SCAN can give a metal moments that are too large, or that the real one lacks, and can choose the wrong order.", "r²SCAN puts the magnetic metals Cr, Fe and Co too low in energy beside many of their compounds, so this crystal's energy above the hull may be too high."], "structure": {"cell": {"a": 12.915, "b": 4.039, "c": 6.971, "beta": 121.99}, "sites": [["Co", "2a", 0, 0, 0], ["Rh", "4i", 0.2529, 0, 0.2607], ["Te", "4i", 0.1279, 0, 0.4634], ["Te", "4i", 0.372, 0, 0.0374]], "relaxed_in": "r²SCAN", "starting_structure": "a calculated one from the Alexandria database"}, "values": {"mean_charges_e": {"Co": 0.44, "Rh": -0.19, "Te": -0.01}, "charges_of_unlike_sites_e": {"Te1": 0.05, "Te2": -0.08}, "mean_basin_volumes_Å3": {"Co": 12.3, "Rh": 17.6, "Te": 26.7}}, "ground_state": {"method": "r²SCAN", "program": "our DFT code", "energy_above_hull_meV_per_atom": 67, "magnetic_order": "antiferromagnetic"}, "run_times": {"this_property": ["Our DFT code, r²SCAN single point with Bader charges (14 atoms, 288 k-points, spin-polarised): 73 s on 16 vCPUs (AMD EPYC)."]}}